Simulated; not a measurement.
{"step": "CH3OH* + Br* → CH3O* + HBr*", "face": "Mo(321)", "about": "Part of a network of reactions for the thermal atomic layer deposition of Mo on itself. The slab was cut from the crystal at rev-vdW-DF2's lattice (a = 3.149 Å), and is 8.2 Å thick, with its lowest 45% of atoms held. It has narrow (110) terraces, between close-packed steps. In rev-vdW-DF2's tests of this slab with Cl, CO and an adatom, a finer k-mesh than the energies' moved an energy of adsorption by up to 0.02 eV (0.9%), a wider cell (where the site was the same) by 0.010 eV (0.5%), and more held layers by 0.007 eV (0.4%), where the percentages are of those energies' mean size.", "method": "Plane-wave PAW DFT in our DFT code. rev-vdW-DF2 made the structures and vibrations, from starts that learned potentials proposed, and r²SCAN+rVV10, optB88-vdW and RPBE are single points on those structures. optB88-vdW is close kin to rev-vdW-DF2, so their agreement shows little, and RPBE has no dispersion, so it binds large fragments too weakly. A star marks what is adsorbed. Each fragment is alone in its cell on a clean face, where a film that grows is crowded and rough. Energies are electronic, with no zero-point energy unless they say so. The slab is Mo66, with its lowest 30 atoms held, in a cell of 1.11 nm² by 25 Å, with a dipole correction. Its k-mesh is 2×2 shifted for structures and 3×3 for energies, which are extrapolated from a Gaussian smearing of 0.2 eV. Each energy had a search for lower electronic states. rev-vdW-DF2's also tested for a magnet, and the other methods have spin only where it found one. Wavenumbers are with the slab held still, so by the reduced mass the stretch of a bond to one of its atoms is too low, by up to about half where that atom is much the lighter. Reactants and products are each at their lowest found, and apart, from runs that aren't among those timed here. Atoms count as bonded within 1.22 times the sum of their covalent radii plus 0.1 Å, and hollows of different stacking aren't told apart.", "search": "The learned potential PET-MAD began 36 scans and 80 guesses with the bonds half made, and refined the lowest, which it also tried at 24 other places. Another learned potential climbed from 32 copies of the lowest tops. DFT tried 3 of the lowest paths, and a lower one may exist. Moves between sites and conformers are taken to be faster than the step. One calculator jumped between all these structures, which is the likely cause of any warning on its trajectory's energy.", "known_errors": ["Against 15 barriers of small molecules on Ru, Rh, Ir and NiAl, derived from measurements (three are those of functionals that match molecular beams, one of them RPBE), the mean absolute error was 0.41 eV (46% of the mean size) in rev-vdW-DF2, 0.50 (55%) in r²SCAN+rVV10, 0.35 (39%) in optB88-vdW and 0.16 (18%) in RPBE. On average rev-vdW-DF2 put the 7 from the gas 0.56 eV (77%) too low, the 5 splittings on the surface 0.29 eV (31%) too low and the 3 recombinations 0.28 eV (22%) too high. In rev-vdW-DF2, 29 differences between them of over 0.2 eV (0.87 on average) were 58% off, and 86% had the right sign. So rev-vdW-DF2 missed our pass mark (0.2 eV and 25%, with differences under 50% off and 85% right in sign). RPBE met it. Trends between faces are barely tested. No measured case had a halogen, a precursor or a large ligand, or was on Mo or a silicide.", "A random 162 steps were searched again on PET-MAD alone, about three times as hard and from another seed. In rev-vdW-DF2 its top was over 0.1 eV lower (about 14% of a typical barrier) in 24, and that much higher in 11. Only 10 of the lower ones were converged saddles that lead to the products, and those were at most 0.5 eV lower.", "As a test of the program alone, VASP made r²SCAN+rVV10 single points on the same structures for 1099 steps of smaller fragments without spin. Its barriers differed from our DFT code's by a mean 0.004 eV (0.6% of their mean size), and by at most 0.03."], "outcome": "The top is a saddle that was converged on DFT's forces, with a negative curvature along its mode. DFT relaxations from its two sides gave the structures before and after it. Those could stop at 0.05 eV/Å, so either may be a shelf and no true minimum.", "top_above_the_reactants_eV": {"rev-vdW-DF2": 1.18, "r²SCAN+rVV10": 1.27, "optB88-vdW": 1.16, "RPBE": 1.28, "range": "0.12 eV, 10% of their mean size (0.11 eV without RPBE)"}, "reaction_energy_eV": {"rev-vdW-DF2": 1.0, "r²SCAN+rVV10": 1.12, "optB88-vdW": 0.99, "RPBE": 1.08, "range": "0.13 eV, 12% of their mean size (0.13 eV without RPBE)", "signs": "agree"}, "rates": {"about": "By transition-state theory, at kT/h over the highest in free energy of the top and the two sides, with no tunnelling, diffusion or count of equivalent paths. Where two fragments meet, a constant is per site, and is to be multiplied by both coverages. The adsorbate's atoms vibrate harmonically on a rigid slab, with imaginary modes and those under 50 cm⁻¹ raised to that, which understates the entropy of what is loosely bound.", "°C": [200, 300, 400], "forward": {"rev-vdW-DF2_zero_point_change_to_the_top_eV": -0.15, "rev-vdW-DF2_prefactor_over_the_top_at_300_°C_per_s": "4.7e+12", "log10_rate_constant_per_s": {"rev-vdW-DF2": [1.6, 3.6, 5.0], "r²SCAN+rVV10": [0.7, 2.8, 4.3], "optB88-vdW": [1.9, 3.8, 5.1], "RPBE": [0.6, 2.8, 4.3], "range": [1.3, 1.0, 0.8], "range_without_RPBE": [1.2, 1.0, 0.8]}}, "backward": {"rev-vdW-DF2_zero_point_change_to_the_top_eV": -0.01, "rev-vdW-DF2_prefactor_over_the_top_at_300_°C_per_s": "2.8e+12", "log10_rate_constant_per_s": {"rev-vdW-DF2": [10.6, 10.9, 11.2], "r²SCAN+rVV10": [11.0, 11.3, 11.5], "optB88-vdW": [10.8, 11.1, 11.3], "RPBE": [10.5, 10.8, 11.1], "range": [0.5, 0.5, 0.4], "range_without_RPBE": [0.4, 0.4, 0.3]}}}, "in_rev-vdW-DF2": {"apart": {"CH3OH*": "O to 2 Mo", "Br*": "Br to 2 Mo", "HBr*": "Br to 2 Mo", "CH3O*": "O to 2 Mo"}, "along_the_path": {"before": {"eV_against_the_top_on_the_structures_mesh": -1.15, "parting_O5–H6_Å": 0.98, "forming_H6–Br7_Å": 3.59, "bonded": "O to 1 Mo; Br to 2 Mo"}, "top": {"eV_against_the_top_on_the_structures_mesh": 0.0, "parting_O5–H6_Å": 1.77, "forming_H6–Br7_Å": 1.53, "bonded": "O to 2 Mo; Br to 1 Mo"}, "after": {"eV_against_the_top_on_the_structures_mesh": -0.09, "parting_O5–H6_Å": 3.26, "forming_H6–Br7_Å": 1.48, "bonded": "O to 2 Mo; Br to 1 Mo"}}, "at_the_top": {"bonds_to_the_slab_Å": {"O5–Mo(s)": [2.15, 2.18], "Br7–Mo(s)": [2.78]}, "own_bonds_Å": {"C1–H2": 1.1, "C1–H3": 1.1, "C1–H4": 1.1, "C1–O5": 1.45, "H6–Br7": 1.53}, "bader_charge_e": -0.64, "bader_charges_e": {"C1": 0.43, "H2": 0.03, "H3": 0.01, "H4": 0.02, "O5": -1.11, "H6": 0.22, "Br7": -0.25}, "work_function_eV": {"clean": 4.45, "with_it": 3.98}, "d_band_centre_of_the_bonded_atoms_when_clean_eV": -0.15, "largest_move_of_a_slab_atom_Å": 0.12, "wavenumbers_cm-1": "81i 27i 29 79 84 129 178 220 313 514 673 939 1118 1134 1408 1425 1427 1602 2908 2989 2991", "structure_Å": "C1 0.00 0.00 2.49; H2 1.03 0.13 2.11; H3 0.02 -0.31 3.55; H4 -0.53 0.96 2.41; O5 -0.70 -1.01 1.72; H6 0.17 -2.41 2.37; Br7 1.28 -3.41 2.66; Mo(s) 0.05 -2.14 0.02; Mo(s) -1.94 -0.29 0.11; Mo(s) 2.04 -4.07 0.07"}}, "run_times": ["a search for a fragment's poses with the learned potential PET-MAD (72 atoms): 202 s on 16 vCPUs (Intel Xeon).", "a search for a step's saddles with the learned potential PET-MAD (73 atoms): 1,435 s on 16 vCPUs (AMD EPYC).", "rev-vdW-DF2 search for a saddle and its ends in our DFT code, with the learned potential PET-MAD choosing the steps, 2 runs (73 atoms): 394 to 3,503 s each on 16 vCPUs (AMD EPYC, Intel Xeon).", "rev-vdW-DF2 relaxation of a slab in our DFT code (66 atoms): 29 s on 16 vCPUs (AMD EPYC).", "rev-vdW-DF2 single point on a slab in our DFT code, with a search for lower electronic states, 3 runs (66 to 73 atoms): 16 to 353 s each on 16 vCPUs (AMD EPYC).", "r²SCAN+rVV10 single point on a slab in our DFT code, with a search for lower electronic states, 2 runs (66 to 73 atoms): 117 to 159 s each on 16 vCPUs (AMD EPYC).", "optB88-vdW single point on a slab in our DFT code, with a search for lower electronic states, 2 runs (66 to 73 atoms): 36 to 61 s each on 16 vCPUs (AMD EPYC).", "RPBE single point on a slab in our DFT code, with a search for lower electronic states, 2 runs (66 to 73 atoms): 34 to 70 s each on 16 vCPUs (AMD EPYC, Intel Xeon).", "searches for saddles and their ends with a learned potential, and not DFT (73 atoms): 30 s on one shared H100.", "rev-vdW-DF2 force constants of an adsorbate by finite differences in our DFT code, 2 runs (73 atoms): 367 to 591 s each on 16 vCPUs (Intel Xeon)."]}